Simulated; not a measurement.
{"material": "amorphous Ge₂₆Se₆₁S₁₃", "family": "infrared chalcogenide glasses", "design": {"base": "Se", "second": "Ge", "second_percent": 26, "third": "S", "third_percent": 13, "fourth": null, "fourth_percent": 0}, "nominal_atomic_percent": {"Ge": 26.0, "S": 13.0, "Se": 61.0}, "method": "One cell of this glass, which learned potentials quenched from the melt and DFT then relaxed. One cell's values scatter about the glass's. The melts were cooled under a load, which was chosen to bring six trial glasses near their measured densities. So fast a quench leaves more disorder than a real glass has, and the composition may really crystallise or unmix. VASP then calculated the cells in r²SCAN+rVV10 at one k-point, without spin. A cell counts as relaxed if no force is over 0.15 eV/Å. A learned potential proposes how the ions follow a strain or a field, and directions in which it slides are pinned. That can leave one cell's modulus a fifth too high. The moduli are Voigt's averages, an upper bound. Neighbours are counted within 0.4 Å of the sum of their covalent radii but not across four-membered rings, and their means are over the atoms. The mean bond length averages each kind of bond's median. The formation energy is from the elements' crystals and molecules, whose runs had their own cutoff and k-meshes, with no correction. The electrons' responses are plain r²SCAN's. The spectrum is of independent electrons on a finer mesh, with the empty bands raised by HSE06's shift. Tauc's line is fitted where α is 100,000 to 400,000 per cm. The index is at 1550 nm, from that spectrum alone. The index leaves out the defects' absorption, below the Tauc gap or under 0.25 eV in r²SCAN. A nearly gapless cell's index can be a fifth from the others'.", "check_against_measurements": {"summary": "Against measurements on chalcogenide films and glasses, this method's mean error, and its root-mean-square error in a change, were: density 3% low and 4% (32 cases, and 1 with no value); Young's modulus 14% low and 20% (32 cases); index 7% high and 11% (18 cases); dielectric constant κ 4% high and 24% (8 cases, and 2 with no value); Tauc gap 22% low and 29% (27 cases). Over amorphous materials of all sorts, they were 1% high and 2% for 50 bond lengths, and 1% high and 13% for 53 coordination numbers. Between like materials the Tauc gap did no better than predicting no change. There were too few cases to judge dielectric constant κ. No formation energy or thermal conductivity was compared.", "properties": {"density": {"bar": "met", "least_change_taken_as_resolved": "10%"}, "Young's modulus": {"bar": "missed, with an error in a change of 20%, against a bar of 13% and 44% for predicting no change", "least_change_taken_as_resolved": "22%"}, "refractive index": {"bar": "missed, with an error in a change of 11%, against a bar of 3.5% and 22% for predicting no change", "least_change_taken_as_resolved": "13%"}, "mean bond length": {"bar": "missed, with an error in a change of 2.7% among films, against a bar of 2% and 22% for predicting no change", "least_change_taken_as_resolved": "4%"}, "mean coordination number": {"bar": "missed, with an error in a change of 13% (15% among films), against a bar of 10% and 69% for predicting no change", "least_change_taken_as_resolved": "17%"}}, "failed": {"Tauc gap, between like materials": "an error in a change of 29%, against a bar of 9% and 24% for predicting no change"}}, "atoms_in_the_cell": {"Ge": 26, "S": 13, "Se": 61}, "density_g_per_cm3": 3.898, "youngs_modulus_gpa": 15.284, "mean_coordination": 2.54, "mean_bond_length_angstrom": 2.35, "formation_energy_ev_per_atom": -0.146, "static_dielectric_constant": 9.252, "refractive_index": 2.46, "tauc_gap_ev": 1.419, "bulk_modulus_gpa": 12.062, "shear_modulus_gpa": 5.93, "electronic_dielectric_constant": 6.599, "hse06_gap_between_levels_at_gamma_ev": 1.051, "failures": [], "structure_from_the_learned_potential": {"cubic_cell_side_angstrom": 14.386, "positions_angstrom": {"Ge": [[8.463, 2.343, 7.828], [5.816, 0.805, 7.988], [12.863, 1.62, 1.45], [10.278, 5.827, 4.76], [4.626, 11.951, 9.348], [0.149, 3.612, 9.42], [7.477, 8.193, 4.531], [7.686, 3.557, 13.175], [6.24, 6.655, 12.652], [7.968, 4.848, 10.416], [3.514, 0.628, 4.162], [2.948, 11.758, 12.116], [0.418, 5.699, 12.161], [9.781, 0.783, 14.01], [12.82, 11.023, 5.188], [13.048, 7.696, 5.229], [2.2, 1.672, 0.79], [12.297, 7.769, 12.964], [0.21, 13.833, 13.349], [2.847, 8.556, 4.744], [6.183, 10.658, 12.665], [0.962, 7.842, 0.726], [7.138, 11.103, 3.701], [2.18, 1.815, 7.385], [11.445, 13.046, 11.742], [9.897, 10.309, 12.908]], "S": [[1.999, 0.752, 13.157], [13.635, 8.991, 14.293], [11.784, 12.789, 6.103], [11.673, 11.561, 13.398], [9.424, 3.885, 11.816], [1.084, 3.707, 11.469], [7.675, 1.634, 14.256], [9.592, 14.259, 11.996], [13.177, 14.262, 6.406], [10.504, 1.729, 7.235], [7.567, 6.982, 10.871], [13.029, 9.342, 6.69], [0.527, 1.491, 8.836]], "Se": [[7.932, 9.241, 2.45], [11.095, 11.862, 9.707], [7.542, 1.087, 9.627], [0.794, 11.58, 13.027], [3.405, 13.525, 10.594], [2.144, 6.384, 13.649], [0.365, 3.064, 1.337], [6.498, 10.004, 5.707], [9.299, 7.633, 5.912], [8.816, 12.707, 4.38], [12.46, 8.271, 10.634], [2.299, 14.249, 6.075], [13.479, 13.744, 1.051], [8.919, 3.899, 4.662], [8.067, 11.377, 13.923], [10.679, 5.936, 2.423], [5.358, 12.247, 2.651], [0.455, 11.407, 3.979], [10.12, 8.155, 13.827], [0.238, 7.188, 10.334], [10.096, 13.605, 1.347], [2.335, 9.625, 1.446], [3.972, 3.239, 0.496], [3.124, 9.598, 11.074], [9.631, 3.706, 2.394], [6.003, 3.533, 11.271], [12.747, 5.497, 13.307], [4.613, 12.024, 13.78], [4.075, 2.194, 8.785], [13.262, 0.129, 11.513], [1.493, 3.669, 6.093], [11.956, 1.875, 3.619], [5.011, 5.788, 5.944], [11.398, 2.519, 14.158], [6.591, 11.015, 10.358], [12.286, 8.363, 3.055], [5.338, 8.574, 13.594], [3.896, 7.735, 6.713], [3.91, 2.968, 4.102], [4.487, 5.255, 11.795], [5.534, 12.907, 7.404], [6.874, 1.863, 6.138], [1.301, 5.124, 7.963], [2.537, 14.163, 2.184], [12.274, 5.632, 6.057], [12.184, 4.044, 9.51], [2.951, 10.323, 8.84], [3.92, 8.301, 2.633], [5.345, 2.57, 2.27], [0.947, 6.933, 4.65], [7.202, 5.443, 0.095], [8.438, 4.731, 8.161], [0.569, 6.168, 2.457], [13.894, 0.711, 4.509], [11.168, 10.371, 3.614], [6.015, 6.419, 3.923], [5.675, 13.985, 4.238], [11.32, 1.88, 9.289], [8.407, 0.023, 2.856], [9.925, 9.97, 10.528], [2.193, 10.754, 5.4]]}}, "structure_relaxed_by_dft": {"cubic_cell_side_angstrom": 14.477, "positions_angstrom": {"Ge": [[8.543, 2.357, 7.866], [5.806, 0.926, 8.107], [12.96, 1.476, 1.562], [10.353, 5.982, 4.871], [4.622, 12.104, 9.335], [0.077, 3.693, 9.423], [7.563, 8.312, 4.528], [7.767, 3.562, 13.341], [6.318, 6.673, 12.748], [8.111, 4.83, 10.542], [3.5, 0.384, 4.229], [2.91, 11.804, 12.088], [0.301, 5.646, 12.297], [9.824, 0.782, 14.196], [13.221, 11.007, 5.252], [13.411, 7.606, 5.113], [2.219, 1.517, 0.871], [12.266, 7.777, 13.096], [0.211, 13.896, 13.437], [2.635, 8.876, 4.459], [6.175, 10.696, 12.672], [0.87, 7.756, 0.64], [7.309, 11.246, 3.692], [2.231, 1.945, 7.301], [11.482, 13.176, 11.935], [9.909, 10.415, 13.015]], "S": [[2.006, 0.724, 13.265], [13.75, 9.028, 14.185], [12.073, 12.681, 6.265], [11.634, 11.71, 13.625], [9.53, 3.872, 11.997], [0.918, 3.666, 11.526], [7.738, 1.662, 0.001], [9.632, 14.41, 12.142], [13.281, 14.295, 6.573], [10.596, 1.661, 7.33], [7.693, 6.966, 10.99], [13.642, 9.24, 6.614], [0.512, 1.63, 8.771]], "Se": [[8.183, 9.379, 2.49], [11.268, 11.952, 9.918], [7.631, 1.11, 9.672], [0.748, 11.645, 12.987], [3.372, 13.625, 10.64], [2.101, 6.283, 13.682], [0.403, 2.889, 1.518], [6.49, 10.127, 5.628], [9.361, 7.795, 5.986], [8.947, 12.853, 4.508], [12.364, 8.103, 10.738], [2.301, 14.194, 6.151], [13.613, 13.715, 1.067], [8.83, 4.157, 4.803], [8.023, 11.46, 13.968], [10.557, 6.062, 2.501], [5.638, 12.415, 2.496], [0.544, 11.64, 3.877], [10.103, 8.256, 13.959], [0.134, 7.328, 10.612], [10.074, 13.618, 1.399], [2.272, 9.485, 1.323], [3.915, 3.197, 0.631], [3.154, 9.684, 10.961], [9.602, 3.786, 2.587], [6.134, 3.525, 11.382], [12.757, 5.509, 13.548], [4.543, 11.974, 13.815], [4.04, 2.201, 8.965], [13.292, 0.184, 11.672], [1.602, 4.025, 6.225], [12.067, 1.816, 3.733], [4.927, 5.812, 5.63], [11.493, 2.461, 14.391], [6.575, 11.173, 10.383], [12.414, 8.418, 3.06], [5.341, 8.609, 13.601], [3.732, 7.684, 6.399], [3.886, 2.74, 4.245], [4.598, 5.225, 11.888], [5.595, 13.122, 7.447], [6.869, 1.977, 6.24], [1.217, 5.364, 8.139], [2.632, 14.056, 2.163], [12.384, 5.691, 6.07], [12.185, 4.103, 9.497], [3.005, 10.458, 8.742], [4.003, 8.227, 2.48], [5.316, 2.51, 2.37], [1.024, 6.67, 4.274], [7.237, 5.459, 0.136], [8.647, 4.739, 8.292], [14.431, 6.149, 2.213], [14.015, 0.789, 4.736], [11.412, 10.43, 3.833], [6.092, 6.594, 3.757], [5.735, 14.012, 4.244], [11.342, 1.921, 9.388], [8.61, 0.124, 3.027], [9.876, 10.171, 10.633], [2.51, 11.573, 5.136]]}}, "run_times": ["melt and quench on a learned NEP in LAMMPS, and an anneal on PET-MAD-S 1.6, 6 runs (100 atoms): 1,154 to 1,224 s each on 4 vCPUs (AMD EPYC).", "r²SCAN+rVV10 relaxation in VASP, 6 runs (100 atoms): 431 to 2,283 s each on 16 vCPUs (AMD EPYC, Intel Xeon).", "r²SCAN response to a field in VASP, 4 runs (100 atoms): 1,379 to 2,223 s each on 16 vCPUs (AMD EPYC, Intel Xeon).", "r²SCAN+rVV10 force constants in VASP, 4 runs (100 atoms): 572 to 1,560 s each on 16 vCPUs (AMD EPYC, Intel Xeon).", "r²SCAN+rVV10 elastic constants in VASP, 6 runs (100 atoms): 1,195 to 1,951 s each on 16 vCPUs (AMD EPYC, Intel Xeon).", "HSE06 levels in VASP, 4 runs (100 atoms): 165 to 225 s each on 16 vCPUs (AMD EPYC, Intel Xeon).", "r²SCAN optical spectrum in VASP, 4 runs (100 atoms): 476 to 924 s each on 16 vCPUs (AMD EPYC, Intel Xeon)."]}